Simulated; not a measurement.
{"case": "As in place of Ge or Si at the interface of Ti₅Si₃(0001) on Si₀.₅Ge₀.₅(111)", "method": "The results below are calculated by density functional theory, and not measured. Each follows the name of its functional. The learned potential PET-MAD relaxed 343 starting structures. From its lowest and displacements of the best, r²SCAN in our DFT code (PAW, 500 eV, Gaussian smearing of 0.1 eV) relaxed 26 to 0.02 eV/Å on a shifted 3×3 k-mesh, and gave the listed sites' values on 6×6. The slab has a dipole correction. Its two ends are held, at the distance that PET-MAD's relaxation or else the clean cell gave, unless r²SCAN's stress across it was over 0.3 GPa and so reset that. HSE06, also in our DFT code, ran on the whole cell at r²SCAN's structures. Its value is its difference from r²SCAN on 4×4, added to r²SCAN's. Taking that on 3×3 instead moves the energies and shifts that are given by up to 0.01 eV. For 4 of HSE06's sites our DFT code warned that a state with a gap or unpaired electrons might lie lower, which wasn't pursued. Band edges are the bulk crystal's in the same functional, placed in the cell by the potential at its atoms. For the lower density, only each region's lowest site, and any undistorted rival of a distorted one, were relaxed again by r²SCAN in a wider cell, with spin where they had it and values on 3×3. The meshes leave a change of under about 0.03 eV between the densities unresolved. A site has spin only where a moment is given. Nothing has spin–orbit coupling.", "check_against_measurements": "This method failed its check against measurements: r²SCAN missed 14 segregation and partition energies at silicides and germanides by 0.46 eV (root mean square), against 0.28 eV for guessing zero, though nearly all of those rest on one study each and about half weren't at equilibrium. Its shifts at the lowest site missed 22 measured changes in the effective barrier, mostly at unknown densities of dopant, by 0.26 eV, against 0.29 eV for guessing no change, and had the right sign for only 11 of the 15 that were 0.1 eV or more. No measurement tested the segregation energy from the semiconductor's interior, which site is lowest, the barriers themselves, or any value in HSE06 or at the lower density.", "numerical_checks": "In 24 cases at contacts, r²SCAN single points in VASP came within 0.08 eV of our DFT code's for one segregation energy each and any shift, and a finer k-mesh moved those by up to 0.04 eV. A longer search found no lower site for that energy but for a form of Se in Si that only a dense sheet can take. A slab thinner by a fifth moved four dopants' energies at one contact by up to 0.07 eV from the semiconductor's interior and 0.13 eV from the metal's.", "limits": "This is one ordered interface at 0 K, with one dopant atom in each cell. It has no steps, dislocations, vacancies, clusters or second phases, which can dominate a real sample, and nothing tests whether so much of the dopant would dissolve.", "interface": "Calculated figures here are r²SCAN's, unless another method is named. Ti₅Si₃ (Mn₅Si₃ type, space group P6_3/mcm, with a = 7.45 and c = 5.11 Å before straining) is laid with its (0001) face on Si₀.₅Ge₀.₅(111), and its [−1 0 1 0] direction along the semiconductor's [1 1 −2]. The semiconductor has r²SCAN's own lattice, and the contact is strained to fit it, by +5.4% both along that direction and across it. That leaves it under a mean tension of 11.2 GPa, which a relaxed film lacks. That stress lowers a dopant's energy inside the contact by about 0.35 eV for each 5 Å³ that it adds, and does the opposite for one that shrinks the crystal. This orientation was picked because it fits a small cell, and needn't be the one in which a real film grows. The SiGe is an ordered stand-in for the random alloy, in which every atom has two Si and two Ge neighbours. The Si₀.₅Ge₀.₅ ends in a plane of 2 Ge and 1 Si (a whole one has 4). The next plane has 3 Ti and 3 Si, and the one over it 2 Ti and 1 Si. At the interface, 1 Si lies off the contact's own sites, and is counted with it. The bonds from the semiconductor to the contact, up to 1.2 times the sum of the covalent radii, are 7 Ge–Ti of 2.62 to 3.10 Å, 5 Si–Ti of 2.62 to 2.94 Å, 3 Ge–Si of 2.55 to 2.77 Å and 1 Si–Si of 2.38 Å. The slab has 30 Å of the semiconductor under 15 Å of the contact. The contact's far face is held on the strained crystal's sites, and is bare. The clean slab is calculated without spin, though r²SCAN would give the contact moments of up to 0.6 μB an atom. Hydrogen closes every bond of the semiconductor's far face. The learned potential PET-MAD searched over where each crystal ends and how the two lie, with single atoms of Ti and Si added or removed, and r²SCAN relaxed 9 of its lowest structures. The lowest that stayed abrupt was taken. Short anneals with that potential then found no lower arrangement of the same atoms. The search may have missed a lower structure, and kept only abrupt ones, so any mixing or further reaction of the two crystals is left out. The structure wasn't compared with a measured one.", "definitions": "The segregation energy is that of the cell with As on the lowest site found at the interface, less that with it on the lowest found in one side's interior, both in place of Ge or Si. It is negative where the dopant prefers the interface, which reaches from about 4.2 Å under the boundary to 4.1 Å over it. The boundary is the height at which Si₀.₅Ge₀.₅, below, meets Ti₅Si₃. The energies in sites count from that lowest site at the interface. Every cell is neutral and has one dopant, so in an interior too the dopants form a sheet. Its carriers can pass to the other side, 1 to 2 nm away, so that reference isn't a bulk crystal's at a set Fermi level. The shift is the doped cell's barrier for electrons less the clean cell's, from the electrostatic potential at the deep atoms of each side, so that it includes any band bending in the first 1 to 2 nm. The barrier for holes changes by as much the other way. A barrier lies between the Fermi level and a band edge of bulk Si₀.₅Ge₀.₅, and is negative where the Fermi level is in that band. As was also tried in place of Ti or as an interstitial, with DFT only where the potential put that near the lowest. Sites that replace different atoms are compared at the chemical potentials that the crystals Si, Ge and Ti₅Si₃ set.", "warnings": ["In r²SCAN the fit leaves Ti₅Si₃ under a mean tension of 11.2 GPa, which can move a misfitting dopant's energy there by tenths of an eV from a relaxed film's.", "Some of these results are doubtful; see the notes after them."], "dopant_density_in_1e14_per_cm2": 1.88, "segregation_energy_eV": {"from the interior of Si₀.₅Ge₀.₅": {"r2SCAN": -1.44, "HSE06": -1.45}, "from the interior of Ti₅Si₃": {"r2SCAN": -0.27, "HSE06": -0.25}}, "electron_barrier_shift_eV": {"r2SCAN": -0.01, "HSE06": -0.02}, "lowest_site_at_the_interface": {"relaxed_in": "r2SCAN", "place": "the second atomic layer of Ti₅Si₃", "sort": "in place of Si", "height_over_the_boundary_A": 2.0, "neighbours": "6 Ti at 2.48 to 2.58 Å", "replaces_atom": 105}, "partition_energy_eV": {"inside Ti₅Si₃ less inside Si₀.₅Ge₀.₅": {"r2SCAN": -1.17, "HSE06": -1.21}}, "barriers_eV": {"r2SCAN": {"clean": {"for electrons": 0.47, "for holes": 0.13}, "doped": {"for electrons": 0.46, "for holes": 0.14}}, "HSE06": {"clean": {"for electrons": 0.62, "for holes": 0.3}, "doped": {"for electrons": 0.6, "for holes": 0.32}}}, "at_a_lower_density_in_r2SCAN": {"dopant_density_in_1e14_per_cm2": 0.63, "segregation_energy_eV": {"from the interior of Si₀.₅Ge₀.₅": -1.36, "from the interior of Ti₅Si₃": -0.27}, "electron_barrier_shift_eV": 0.0, "neighbours_at_the_interface": "6 Ti at 2.49 to 2.58 Å"}, "over_all_sorts_of_site_in_r2SCAN": {"lowest_sort": {"at the interface": "in place of Si", "inside Si₀.₅Ge₀.₅": "in place of Ge", "inside Ti₅Si₃": "as an interstitial"}, "segregation_energy_eV": {"from the interior of Si₀.₅Ge₀.₅": -1.44, "from the interior of Ti₅Si₃": 1.44}, "electron_barrier_shift_eV": -0.01}, "sites": [{"relaxed_in": "r2SCAN", "place": "the interior of Si₀.₅Ge₀.₅", "sort": "in place of Ge", "height_over_the_boundary_A": -16.7, "neighbours": "2 Si at 2.45 Å and 2 Ge at 2.49 to 2.51 Å", "replaces_atom": 34, "counts_as_the_interface": false, "energy_eV": {"r2SCAN": 1.44, "HSE06": 1.45}, "raises_the_upper_ends_levels_against_the_lowers_by_eV": {"r2SCAN": 0.56}}, {"relaxed_in": "r2SCAN", "place": "the interior of Si₀.₅Ge₀.₅", "sort": "in place of Si", "height_over_the_boundary_A": -16.6, "neighbours": "2 Si at 2.44 Å and 2 Ge at 2.51 Å", "replaces_atom": 36, "counts_as_the_interface": false, "energy_eV": {"r2SCAN": 1.5}, "raises_the_upper_ends_levels_against_the_lowers_by_eV": {"r2SCAN": 0.6}}, {"relaxed_in": "r2SCAN", "place": "the sixth atomic layer of Si₀.₅Ge₀.₅", "sort": "in place of Si", "height_over_the_boundary_A": -7.9, "neighbours": "2 Si at 2.42 to 2.44 Å and 2 Ge at 2.50 Å", "replaces_atom": 65, "counts_as_the_interface": false, "energy_eV": {"r2SCAN": 1.31}, "raises_the_upper_ends_levels_against_the_lowers_by_eV": {"r2SCAN": 0.49}}, {"relaxed_in": "r2SCAN", "place": "the third atomic layer of Si₀.₅Ge₀.₅", "sort": "in place of Ge", "height_over_the_boundary_A": -3.8, "neighbours": "2 Si at 2.42 to 2.44 Å and 2 Ge at 2.48 to 2.81 Å", "replaces_atom": 77, "counts_as_the_interface": true, "energy_eV": {"r2SCAN": 0.76, "HSE06": 0.71}, "electron_barrier_shift_eV": {"r2SCAN": -0.24, "HSE06": -0.3}}, {"relaxed_in": "r2SCAN", "place": "the first atomic layer of Si₀.₅Ge₀.₅", "sort": "in place of Ge", "height_over_the_boundary_A": -1.1, "neighbours": "3 Si at 2.46 to 2.71 Å, 2 Ti at 2.59 to 2.81 Å and 1 Ge at 2.68 Å", "replaces_atom": 81, "counts_as_the_interface": true, "energy_eV": {"r2SCAN": 0.65}, "electron_barrier_shift_eV": {"r2SCAN": -0.01}}, {"relaxed_in": "r2SCAN", "place": "the first atomic layer of Ti₅Si₃", "sort": "in place of Si", "height_over_the_boundary_A": 1.2, "neighbours": "6 Ti at 2.58 to 2.87 Å, 1 Ge at 2.76 Å and 1 Si at 2.80 Å", "replaces_atom": 92, "counts_as_the_interface": true, "energy_eV": {"r2SCAN": 0.35}, "electron_barrier_shift_eV": {"r2SCAN": 0.03}}, {"relaxed_in": "r2SCAN", "place": "the first atomic layer of Ti₅Si₃", "sort": "in place of Si", "height_over_the_boundary_A": 1.3, "neighbours": "6 Ti at 2.52 to 2.74 Å and 1 Si at 2.73 Å", "replaces_atom": 93, "counts_as_the_interface": true, "energy_eV": {"r2SCAN": 0.44}, "electron_barrier_shift_eV": {"r2SCAN": 0.06}}, {"relaxed_in": "r2SCAN", "place": "the second atomic layer of Ti₅Si₃", "sort": "in place of Si", "height_over_the_boundary_A": 2.0, "neighbours": "6 Ti at 2.48 to 2.58 Å", "replaces_atom": 105, "counts_as_the_interface": true, "energy_eV": {"r2SCAN": 0.0, "HSE06": 0.0}, "electron_barrier_shift_eV": {"r2SCAN": -0.01, "HSE06": -0.02}}, {"relaxed_in": "r2SCAN", "place": "the third atomic layer of Ti₅Si₃", "sort": "in place of Si", "height_over_the_boundary_A": 3.4, "neighbours": "9 Ti at 2.70 to 2.79 Å", "replaces_atom": 94, "counts_as_the_interface": true, "energy_eV": {"r2SCAN": 0.32}, "electron_barrier_shift_eV": {"r2SCAN": 0.04}}, {"relaxed_in": "r2SCAN", "place": "the interior of Ti₅Si₃", "sort": "as an interstitial", "height_over_the_boundary_A": 7.2, "neighbours": "6 Ti at 2.48 to 2.49 Å", "counts_as_the_interface": false, "energy_eV": {"r2SCAN": -1.44}}, {"relaxed_in": "r2SCAN", "place": "the interior of Ti₅Si₃", "sort": "in place of Si", "height_over_the_boundary_A": 8.5, "neighbours": "9 Ti at 2.70 to 2.86 Å", "replaces_atom": 113, "counts_as_the_interface": false, "energy_eV": {"r2SCAN": 0.27, "HSE06": 0.25}}, {"relaxed_in": "r2SCAN", "place": "the interior of Ti₅Si₃", "sort": "as an interstitial", "height_over_the_boundary_A": 9.7, "neighbours": "6 Ti at 2.48 to 2.49 Å", "counts_as_the_interface": false, "energy_eV": {"r2SCAN": -1.34}}], "change_in_an_electrons_potential_energy": {"about": "In r²SCAN, with the dopant on that lowest site: the median over the other atoms in slices of 4 Å, against the deep atoms of Si₀.₅Ge₀.₅.", "height_over_the_boundary_A": [-30, -27, -23, -18, -14, -11, -6, -2, 2, 6, 10, 14], "eV": [0.0, 0.0, 0.0, 0.0, 0.0, 0.0, 0.0, 0.0, -0.02, 0.01, 0.01, 0.01]}, "structures": {"about": "Cartesian positions in Å, both relaxed in r²SCAN. The doped one has the lowest site at the interface, and began from PET-MAD's relaxed structure. Atoms count from 1.", "cell": [[3.9236, 6.7959, 0.0], [-7.8472, 0.0, 0.0], [0.0, 0.0, 60.7639]], "boundary_z": 38.28, "held_atoms": [1, 2, 3, 4, 13, 14, 15, 16, 25, 26, 27, 28, 131, 132, 133, 134, 135, 136, 137, 138], "clean": ["Si -3.925 4.602 8.063", "Ge -1.963 3.435 8.769", "Ge -1.963 1.110 8.037", "Si -0.001 0.017 8.863", "Si 0.001 0.054 11.219", "Ge -1.961 5.701 11.991", "Ge -1.964 3.386 11.210", "Si -0.003 2.272 12.037", "Si 0.000 2.311 14.403", "Ge -5.886 1.172 15.193", "Ge -1.965 5.651 14.429", "Si -0.003 4.526 15.238", "Si -0.001 4.602 8.062", "Ge 1.960 3.435 8.769", "Ge -5.887 1.110 8.037", "Si -3.925 0.017 8.862", "Si -3.923 0.054 11.218", "Ge 1.962 5.701 11.991", "Ge -5.888 3.386 11.210", "Si -3.927 2.272 12.035", "Si -3.924 2.310 14.402", "Ge -1.963 1.172 15.194", "Ge 1.958 5.651 14.429", "Si -3.927 4.526 15.235", "H -3.925 4.667 6.569", "H -1.963 1.046 6.500", "H -0.001 4.667 6.569", "H -5.888 1.046 6.500", "Si -0.001 4.568 17.606", "Ge 1.962 3.433 18.399", "Ge -5.889 1.119 17.632", "Si -0.004 6.786 18.439", "Si -3.925 0.032 20.810", "Ge 1.962 5.694 21.603", "Ge -5.888 3.380 20.836", "Si -3.928 2.251 21.643", "Si -3.925 2.294 24.014", "Ge -1.960 1.160 24.802", "Ge 1.960 5.640 24.041", "Si -3.930 4.511 24.857", "Si -3.928 4.553 27.234", "Ge -1.956 3.418 28.010", "Ge -1.960 1.107 27.238", "Si -3.928 6.778 28.063", "Si 0.001 0.027 30.443", "Ge -1.943 5.681 31.192", "Ge -1.951 3.361 30.449", "Si -0.014 2.236 31.330", "Si -3.924 4.567 17.602", "Ge -1.964 3.433 18.399", "Ge -1.966 1.119 17.632", "Si -3.928 6.785 18.433", "Si -0.001 0.031 20.802", "Ge -1.966 5.693 21.603", "Ge -1.967 3.380 20.836", "Si -0.005 2.250 21.631", "Si -0.002 2.292 23.998", "Ge -5.892 1.159 24.799", "Ge -1.970 5.639 24.042", "Si -0.005 4.508 24.833", "Si -0.001 4.550 27.199", "Ge 1.948 3.412 28.014", "Ge -5.897 1.105 27.233", "Si -0.007 6.773 28.014", "Si -3.925 0.025 30.373", "Ge 1.943 5.676 31.170", "Ge -5.909 3.349 30.455", "Si -3.924 2.236 31.218", "Si -0.021 2.264 33.738", "Ge -5.853 1.143 34.424", "Ge -1.909 5.637 33.627", "Si 0.007 4.500 34.562", "Si 0.105 4.795 36.967", "Ge -5.733 3.351 37.549", "Ge -5.653 0.936 36.883", "Si -3.915 2.264 33.576", "Ge -2.017 1.100 34.472", "Ge 1.905 5.627 33.595", "Si -3.932 4.529 34.270", "Si -3.913 4.677 36.593", "Ge -1.986 3.378 37.223", "Ge -2.347 0.851 36.961", "Si -0.076 0.141 37.522", "Ti -5.255 2.636 40.262", "Ti -1.227 0.363 40.229", "Ti -0.185 6.680 38.833", "Ti -3.491 4.781 39.179", "Ti -2.377 6.594 41.858", "Ti -2.340 3.151 41.785", "Ti 0.672 4.854 41.817", "Si -6.628 0.625 39.458", "Si -2.849 2.185 39.390", "Si 1.766 4.957 39.509", "Si 0.238 2.172 41.691", "Si -3.673 0.791 41.615", "Si -4.486 4.864 41.666", "Ti -1.328 0.348 42.931", "Ti -5.258 2.598 42.937", "Ti -0.344 3.162 44.219", "Ti -0.332 6.615 44.209", "Ti -3.324 4.878 44.217", "Si -6.806 0.755 44.251", "Si -2.872 2.215 44.225", "Si 1.743 4.875 44.243", "Si -1.313 4.951 40.336", "Ti -0.216 3.097 39.137", "Ti -5.260 2.613 45.488", "Ti -1.337 0.346 45.482", "Ti -2.333 6.601 46.741", "Ti -2.334 3.150 46.738", "Ti 0.657 4.875 46.744", "Si 0.196 2.221 46.737", "Si -3.729 0.731 46.738", "Si -4.404 4.877 46.739", "Ti -1.334 0.346 47.997", "Ti -5.255 2.608 50.495", "Ti -5.261 2.609 47.998", "Ti -1.335 0.343 50.497", "Ti -0.341 3.158 49.259", "Ti -0.341 6.595 49.258", "Ti -3.322 4.875 49.257", "Ti -2.324 6.590 51.761", "Ti -2.325 3.153 51.758", "Ti 0.651 4.871 51.759", "Si -6.793 0.735 49.250", "Si -2.866 2.221 49.243", "Si 1.731 4.875 49.248", "Si 0.204 2.212 51.788", "Si -3.722 0.736 51.789", "Si -4.403 4.874 51.788", "Ti -1.332 0.343 53.008", "Ti -5.255 2.608 53.008", "Ti -0.336 3.149 54.264", "Ti -0.336 6.598 54.264", "Ti -3.323 4.874 54.264", "Si -6.786 0.730 54.264", "Si -2.863 2.222 54.264", "Si 1.730 4.874 54.264"], "doped": ["Si -3.925 4.602 8.041", "Ge -1.963 3.435 8.747", "Ge -1.963 1.110 8.016", "Si -0.001 0.017 8.841", "Si -0.001 0.054 11.197", "Ge -1.963 5.701 11.970", "Ge -1.966 3.386 11.188", "Si -0.005 2.272 12.015", "Si -0.003 2.310 14.382", "Ge -5.889 1.172 15.173", "Ge -1.968 5.651 14.408", "Si -0.007 4.526 15.217", "Si -0.001 4.602 8.040", "Ge 1.960 3.435 8.747", "Ge -5.887 1.110 8.016", "Si -3.925 0.017 8.841", "Si -3.924 0.054 11.197", "Ge 1.960 5.701 11.970", "Ge -5.890 3.386 11.188", "Si -3.928 2.272 12.014", "Si -3.926 2.310 14.381", "Ge -1.966 1.172 15.173", "Ge 1.956 5.651 14.408", "Si -3.930 4.526 15.215", "H -3.925 4.667 6.548", "H -1.963 1.046 6.478", "H -0.001 4.667 6.547", "H -5.888 1.046 6.478", "Si -0.005 4.567 17.586", "Ge 1.957 3.433 18.379", "Ge -5.893 1.118 17.612", "Si -0.009 6.785 18.418", "Si -3.931 0.031 20.790", "Ge 1.956 5.693 21.584", "Ge -5.895 3.379 20.817", "Si -3.935 2.250 21.623", "Si -3.933 2.292 23.995", "Ge -1.968 1.157 24.784", "Ge 1.952 5.638 24.022", "Si -3.938 4.509 24.838", "Si -3.937 4.550 27.216", "Ge -1.966 3.414 27.994", "Ge -1.970 1.104 27.220", "Si -3.938 6.775 28.046", "Si -0.012 0.023 30.426", "Ge -1.957 5.676 31.174", "Ge -1.963 3.356 30.433", "Si -0.024 2.232 31.313", "Si -3.929 4.567 17.582", "Ge -1.968 3.432 18.379", "Ge -1.971 1.118 17.612", "Si -3.932 6.784 18.413", "Si -0.007 0.030 20.782", "Ge -1.972 5.692 21.584", "Ge -1.973 3.379 20.816", "Si -0.011 2.248 21.612", "Si -0.010 2.290 23.980", "Ge -5.899 1.157 24.781", "Ge -1.978 5.637 24.022", "Si -0.013 4.507 24.814", "Si -0.012 4.548 27.182", "Ge 1.939 3.410 27.994", "Ge -5.907 1.102 27.216", "Si -0.016 6.771 27.998", "Si -3.937 0.021 30.358", "Ge 1.930 5.672 31.156", "Ge -5.921 3.347 30.435", "Si -3.939 2.233 31.202", "Si -0.035 2.260 33.721", "Ge -5.869 1.136 34.412", "Ge -1.925 5.633 33.609", "Si -0.011 4.496 34.546", "Si 0.079 4.800 36.952", "Ge -5.750 3.346 37.528", "Ge -5.673 0.918 36.871", "Si -3.933 2.261 33.561", "Ge -2.033 1.100 34.450", "Ge 1.889 5.624 33.582", "Si -3.947 4.527 34.260", "Si -3.927 4.667 36.586", "Ge -2.000 3.367 37.218", "Ge -2.357 0.845 36.931", "Si -0.098 0.140 37.528", "Ti -5.239 2.656 40.260", "Ti -1.248 0.364 40.249", "Ti -0.202 6.691 38.820", "Ti -3.508 4.800 39.172", "Ti -2.361 6.599 41.834", "Ti -2.343 3.124 41.782", "Ti 0.688 4.854 41.820", "Si -6.694 0.736 39.466", "Si -2.866 2.155 39.370", "Si 1.782 4.959 39.491", "Si 0.254 2.156 41.693", "Si -3.663 0.806 41.643", "Si -4.483 4.870 41.679", "Ti -1.320 0.344 42.939", "Ti -5.251 2.605 42.939", "Ti -0.335 3.160 44.209", "Ti -0.325 6.613 44.205", "Ti -3.313 4.877 44.210", "Si -6.794 0.755 44.241", "Si -2.866 2.211 44.227", "Si 1.753 4.876 44.243", "As -1.308 4.911 40.319", "Ti -0.195 3.052 39.112", "Ti -5.253 2.612 45.489", "Ti -1.324 0.345 45.483", "Ti -2.327 6.603 46.740", "Ti -2.327 3.150 46.736", "Ti 0.666 4.875 46.742", "Si 0.202 2.223 46.735", "Si -3.722 0.731 46.737", "Si -4.394 4.876 46.737", "Ti -1.327 0.346 47.996", "Ti -5.251 2.608 50.494", "Ti -5.255 2.609 47.998", "Ti -1.332 0.343 50.496", "Ti -0.336 3.157 49.257", "Ti -0.336 6.596 49.257", "Ti -3.318 4.874 49.257", "Ti -2.322 6.591 51.761", "Ti -2.322 3.154 51.757", "Ti 0.654 4.871 51.758", "Si -6.788 0.735 49.249", "Si -2.860 2.221 49.242", "Si 1.736 4.875 49.248", "Si 0.206 2.211 51.788", "Si -3.720 0.735 51.788", "Si -4.400 4.874 51.788", "Ti -1.332 0.343 53.008", "Ti -5.255 2.608 53.008", "Ti -0.336 3.149 54.264", "Ti -0.336 6.598 54.264", "Ti -3.323 4.874 54.264", "Si -6.786 0.730 54.264", "Si -2.863 2.222 54.264", "Si 1.730 4.874 54.264"]}, "notes_on_the_results": {"warnings": ["In r²SCAN a site about halfway to the interior of Si₀.₅Ge₀.₅ differs from the like site there by −0.13 eV, so that reference depends on its depth or its neighbours.", "Inside Ti₅Si₃, r²SCAN puts As 1.71 eV lower as an interstitial, so the main value from there isn't counted from its lowest site.", "In r²SCAN As lies lower inside Ti₅Si₃ than on any site that was found at the interface."]}, "run_times": ["r²SCAN relaxation in our DFT code, 28 runs (138 to 139 atoms): 276 to 605 s each on 16 vCPUs (AMD EPYC).", "search of the dopant's sites with the learned potential PET-MAD (138 atoms): 575 s on 16 vCPUs (AMD EPYC).", "r²SCAN single point in our DFT code, 30 runs (2 to 139 atoms): 5 to 636 s each on 16 vCPUs (AMD EPYC).", "HSE06 single point in our DFT code, 5 runs (138 atoms): 364 to 869 s each on 60 vCPUs (AMD EPYC, Intel Xeon).", "HSE06 single point in our DFT code, 5 runs (138 atoms): 300 to 384 s each on 32 vCPUs (AMD EPYC).", "HSE06 single point in our DFT code, 2 runs (2 atoms): 6 to 7 s each on 16 vCPUs (AMD EPYC).", "r²SCAN relaxation in our DFT code, 2 runs (414 atoms): 837 to 1,712 s each on 32 vCPUs (AMD EPYC).", "r²SCAN single point in our DFT code, 4 runs (414 atoms): 405 to 474 s each on 60 vCPUs (AMD EPYC, Intel Xeon).", "run in our DFT code that needed a larger machine, 2 runs (414 atoms): 1,013 to 1,036 s each on 32 vCPUs (AMD EPYC).", "r²SCAN relaxation in our DFT code, 2 runs (414 atoms): 803 to 1,580 s each on 60 vCPUs (AMD EPYC, Intel Xeon).", "r²SCAN band edges of a bulk crystal in our DFT code, 2 runs (4 atoms): 8 to 9 s each on 16 vCPUs (AMD EPYC).", "HSE06 band edges of a bulk crystal in our DFT code (4 atoms): 20 s on 16 vCPUs (AMD EPYC)."]}